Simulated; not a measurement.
{"formula": "Ca3CrTa3N8", "space_group": "R-3m", "property": "band gap", "method": {"name": "HSE06, without phonons or spin–orbit coupling", "program": "dft", "known_error": "In our tests on 44 magnetic insulators of 3d metals, HSE06 missed the measured gap, mostly an edge of absorption, by 0.7 eV on average, and was usually too wide."}, "notes": ["Whether the gap is direct is judged in the zone of the magnetic cell, which is twice as large as the crystal's primitive cell and folds its bands.", "HSE06 can open a false gap in a magnetic chalcogenide, pnictide or intermetallic compound of V, Cr, Fe, Co or Ni that is really a metal, or make a real gap far too wide: in one of our tests three times the measured one.", "HSE06 with spin–orbit coupling isn't set up here for magnets.", "Spin–orbit coupling, which is left out, may change this gap.", "The remaining notes are on the crystal's structure and ground state.", "r²SCAN can choose the wrong magnetic order, or give one to a crystal that really has none."], "caution": "The crystal's structure or ground state is in some doubt; see the notes after the results.", "values": {"band_gap_eV": 1.17, "gap_type": "direct", "least_direct_gap_eV": 1.17, "band_gap_with_spin_orbit_eV": null}, "structure": {"cell": {"a": 6.228, "c": 16.656}, "sites": [["Ca", "9d", 0.5, 0, 0.5], ["Cr", "3a", 0, 0, 0], ["Ta", "9e", 0.5, 0, 0], ["N", "6c", 0, 0, 0.2622], ["N", "18h", 0.165, 0.835, 0.6013]], "relaxed_in": "r²SCAN", "starting_structure": "a calculated one from the Alexandria database"}, "ground_state": {"method": "r²SCAN", "program": "dft", "energy_above_hull_meV_per_atom": 55, "band_gap_eV": 0.24, "band_gap_with_spin_orbit_eV": 0.25, "magnetic_order": "antiferromagnetic"}, "notes_on_the_results": {"notes": ["The remaining notes are on the crystal's structure and ground state.", "Calculated moments can open a gap as narrow as this crystal's in one that is really a metal, as r²SCAN's do in TaSe₂, though a real gap may also be wider."]}, "run_times": {"this_property": ["HSE06 single point with band energies (30 atoms, 24 k-points, bands at 5 k-points, spin-polarised): 94 s on 16 vCPUs (AMD EPYC)."]}}